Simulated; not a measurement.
{"formula": "BaMg4Ge3", "space_group": "P4/mmm", "property": "Seebeck coefficient against doping and temperature", "of": {"carriers": "electrons"}, "method": {"name": "Boltzmann equation at a constant relaxation time, on r²SCAN's bands with spin–orbit coupling", "program": "The DFT code and BoltzTraP2 26.3.1", "known_error": "In our tests on six undoped semimetals at 300 K, it had the wrong sign in four, and missed the measured coefficients by 9 to 177 μV/K. In later tests with the DFT code on ScAs and WSi₂, whose bands overlap by over 1 eV, it had the right signs, and missed their small coefficients by up to 7 μV/K. Our only test on a doped crystal whose bands overlap by over 0.1 eV in r²SCAN was Cu₃SbSe₄, which is really a semiconductor, and there it missed measured coefficients by up to 340 μV/K. Our checks add no k-points between the lines that a note describes, so a value can occasionally be off by several times what they show, above all where many bands cross near an edge, as in a supercell."}, "notes": ["Each mass is that of one parabolic band with as many electrons and the same conductivity or Seebeck coefficient. Those are of the electrons alone, and count the undoped crystal's own among them.", "The values without an axis are for grains of all orientations side by side.", "While one sign of carrier conducts, the coefficient depends on how the relaxation time changes with energy, and not on its length. The second set of values has scattering in proportion to the density of states, which in doped crystals missed measurements by more, nearly always falling short, and sometimes had the wrong sign. Among undoped semimetals it had the measured sign in CoSi, NbP, NbAs, TaAs and ScAs, but on r²SCAN's bands not in Fe₂VAl.", "Doping only moves the Fermi level in the static crystal's bands, which is crude at 10²¹ per cm³. Phonon drag and polarons are left out, and whether the crystal can be so doped or so heated isn't calculated."], "caution": "Some of these results are doubtful; see the notes after them.", "values": {"net_doping_per_cm3": [1e+18, 1e+19, 1e+20, 1e+21], "seebeck_coefficient_microvolt_per_K": {"300 K": [31, 30, 10, -22], "600 K": [37, 35, 9, -43], "900 K": [32, 30, 8, -61]}, "seebeck_coefficient_with_scattering_by_density_of_states_microvolt_per_K": {"300 K": [-30, -32, -50, -4], "600 K": [-48, -49, -50, -7], "900 K": [-50, -50, -50, -12]}, "seebeck_coefficient_by_axis_microvolt_per_K": {"a": {"300 K": [36, 35, 12, -22], "600 K": [44, 42, 12, -44], "900 K": [38, 36, 11, -62]}, "c": {"300 K": [20, 19, null, null], "600 K": [null, null, null, null], "900 K": [16, 14, -1, null]}}, "conductivity_over_relaxation_time_1e18_per_ohm_m_s": {"300 K": [23, 23, 21, 75], "600 K": [28, 28, 27, 74], "900 K": [35, 35, 34, 73]}, "conductivity_over_relaxation_time_by_axis_1e18_per_ohm_m_s": {"a": {"300 K": [24, 24, 21, 85], "600 K": [30, 29, 28, 84], "900 K": [38, 38, 37, 83]}, "c": {"300 K": [22, 22, 20, null], "600 K": [24, 24, 24, null], "900 K": [28, 28, 28, null]}}, "undoped_seebeck_coefficient_microvolt_per_K": {"300 K": 31, "600 K": 37, "900 K": 32}, "undoped_seebeck_coefficient_with_scattering_by_density_of_states_microvolt_per_K": {"300 K": -29, "600 K": -48, "900 K": -50}, "undoped_seebeck_coefficient_by_axis_microvolt_per_K": {"a": {"300 K": 36, "600 K": 45, "900 K": 38}, "c": {"300 K": 20, "600 K": null, "900 K": 16}}, "undoped_conductivity_over_relaxation_time_1e18_per_ohm_m_s": {"300 K": 23, "600 K": 28, "900 K": 35}, "undoped_conductivity_over_relaxation_time_by_axis_1e18_per_ohm_m_s": {"a": {"300 K": 24, "600 K": 30, "900 K": 38}, "c": {"300 K": 22, "600 K": 24, "900 K": 28}}, "undoped_carriers_of_each_sign_per_cm3": {"300 K": 1.2e+20, "600 K": 1.6e+20, "900 K": 2.2e+20}, "fermi_level_above_the_conduction_band_bottom_eV": {"300 K": [0.32, 0.33, 0.36, 0.72], "600 K": [0.34, 0.35, 0.38, 0.72], "900 K": [0.37, 0.37, 0.4, 0.7]}, "conductivity_mass_in_electron_masses": {"300 K": [0.27, 0.27, 0.28, 0.37], "600 K": [0.29, 0.29, 0.29, 0.38], "900 K": [0.31, 0.31, 0.31, 0.39]}, "seebeck_mass_in_electron_masses": {"300 K": [0.41, 0.41, 0.44, 0.72], "600 K": [0.45, 0.45, 0.48, 0.72], "900 K": [0.5, 0.51, 0.53, 0.72]}, "highest_power_factor_over_relaxation_time_1e10_W_per_m_K2_s": {"300 K": null, "600 K": 14, "900 K": 27}, "doping_at_that_power_factor_per_cm3": {"300 K": null, "600 K": 1e+21, "900 K": 1e+21}, "seebeck_coefficient_at_that_power_factor_microvolt_per_K": {"300 K": null, "600 K": -43, "900 K": -61}, "overlap_of_these_bands_eV": 0.38}, "structure": {"cell": {"a": 4.63, "c": 8.735}, "sites": [["Ba", "1a", 0, 0, 0], ["Mg", "4i", 0, 0.5, 0.3192], ["Ge", "1b", 0, 0, 0.5], ["Ge", "2h", 0.5, 0.5, 0.1482]], "relaxed_in": "r²SCAN", "starting_structure": "a measured one from the Crystallography Open Database"}, "ground_state": {"method": "r²SCAN", "program": "dft", "energy_above_hull_meV_per_atom": 0, "magnetic_order": "none"}, "notes_on_the_results": {"notes": ["The undoped crystal's own electrons and holes change the coefficient by 10 μV/K or more up to 10²⁰ per cm³ at 300 K, up to 10²⁰ at 600 K and up to 10²⁰ at 900 K, and the second set's often at heavier doping and lower temperature too. Those values, of which some even have their sign reversed, hang on the overlap, and on giving electrons and holes the same relaxation time. r²SCAN can close a real gap. HSE06 gives these bands no gap.", "The bands have an overlap of 0.38 eV, against an overlap of 0.37 eV without spin–orbit coupling. A narrow gap or an overlap can change much with the method, and these results with it.", "Within 0.3 eV of their bottom, the conduction bands have minima at A (one valley) and at Γ (one valley, 0.25 eV higher). Valleys with a barrier of under 15 meV between them count as one. Where two bands cross, the interpolation can make the crossing look like a valley.", "The sums count the calculated bands' states within 1.2 eV of the band edges, with BoltzTraP2's limit on the Fermi function's argument (fd._FD_XMAX) set to 60. For the second set, our script finds the mean squared velocity at each energy in bins of 0.005 meV, on up to eight randomly shifted k-meshes.", "BoltzTraP2 interpolated the bands from 1,582 k-points that symmetry leaves distinct, and misses further points near the edges by about 1 meV. The crystal's lattice planes lie up to 8.7 Å apart, so each k-point near a band edge was put on a line of 12 across the zone, at right angles to those planes. As a check, the sums were repeated with lines of half as many, and with a Fourier series that is smoother from one line to the next, and on a coarser mesh of the interpolated bands, each time with other random shifts. That changes the given tables of Seebeck coefficients and conductivities by 5% or less, with a coefficient's size taken as at least 86 μV/K and at most 500. Any that it changes by over 5%, or doesn't give, is null, as is an axis's coefficient wherever its conductivity is. So is any mass or power factor that rests on one, or itself changes by over 10%, or whose best doping isn't settled.", "If the real crystal has a gap, even HSE06 may leave it too narrow or closed, since the structure was relaxed without one, which can move the bonds that set it.", "The undoped values hang on the overlap, and the coefficient above all on the assumption that electrons and holes have the same relaxation time. At 300, 600 and 900 K the two sets disagree even in its sign, so the bands alone don't settle it.", "The highest power factor is sought among the dopings of 10¹⁷ to 10²¹ per cm³ that give the coefficient the carriers' own sign, and leave the Fermi level within 0.5 eV of the overlap. At 900 K it is still rising at one of those limits. At 600 and 900 K its coefficient is under 100 μV/K in size, so the carriers' own conduction of heat would leave a poor thermoelectric."]}, "run_times": {"this_property": ["r²SCAN+SOC single point with band energies, 8 runs (8 atoms, 294 k-points): from 12 s (bands at 30 k-points) to 63 s (bands at 240 k-points) on 16 vCPUs, summing to 5.1 min.", "BoltzTraP2, band interpolation and Boltzmann transport, 4 runs (8 atoms, 9 bands): from 22 s to 62 s (both of those: 1,582 irreducible k-points) on 4 vCPUs (AMD EPYC), summing to 2.8 min.", "BoltzTraP2, band interpolation and search for valleys (8 atoms, 9 bands, 630 irreducible k-points): 10 s on 4 vCPUs (AMD EPYC).", "Together these used 93 vCPU-minutes."]}}